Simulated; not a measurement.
{"formula": "YMnIrGe2", "space_group": "I-4m2", "property": "orbital make-up of the electronic states", "method": {"name": "r²SCAN, with Löwdin's projections of the states", "program": "our DFT code", "known_error": "In our tests on 61 crystals, our DFT code and VASP agreed within 0.05 eV on a centre and 1 point on a share nine times in ten, but another choice of orbitals often changes a share by 10 to 60% of itself, and typically moves a centre by 0.1 eV, or by 0.3 for an early metal's d and 0.7 for a metal's p."}, "notes": ["Our DFT code projects the states on free atoms' orbitals, made orthogonal by Löwdin's method, and our own script averages over energy, so counts and shares are approximate.", "A shell's centre is the mean energy of the middle 80% of its filled states, over all its element's atoms, and its marks are the means around their 10% and 90% points. Its count includes its share of the bonds, so a formally empty shell has one too.", "Energies are from the Fermi level, and states are counted down to −12 eV, or −17 for Y 4d, Ge 4s and Ge 4p. A shell may have gaps between its marks, so its centre is a mean and needn't be a level. Weight in a distant band can pull a mark far out, and the centre too.", "Densities of states are of both spins, and are converged to about 5%, except beside narrow peaks and in dips. Those at the Fermi level are averaged over about 0.1 eV, so beside a steep edge they take in its tail.", "The rest of the states lies in shells that aren't named, such as most elements' outer s, or in no orbital, as between the atoms. Most metals' empty p shells aren't projected on, so their neighbours' counts and shares take in part of that weight.", "The d shell of Y is wide enough to take in part of the neighbours' states, so its weight in the filled states and at the Fermi level can be too high.", "These states are calculated without spin–orbit coupling, which would split Ir 5d.", "The remaining notes are on the crystal's structure and ground state.", "r²SCAN can give a metal moments that are too large, or that the real one lacks, and can choose the wrong order."], "caution": "The crystal's structure or ground state is in some doubt; see the notes after the results.", "structure": {"cell": {"a": 4.023, "c": 10.803}, "sites": [["Y", "2a", 0, 0, 0], ["Mn", "2c", 0, 0.5, 0.25], ["Ir", "2d", 0, 0.5, 0.75], ["Ge", "4e", 0, 0, 0.3855]], "relaxed_in": "r²SCAN", "starting_structure": "a calculated one from the Alexandria database"}, "values": {"filled_shells": {"Y 4d": {"electrons_per_atom": 2.2, "centre_eV": -2.82, "lower_mark_eV": -8.4, "upper_mark_eV": -0.5}, "Mn 3d": {"electrons_per_atom": 5.6, "centre_eV": -3.1, "lower_mark_eV": -4.9, "upper_mark_eV": -1.2}, "Ir 5d": {"electrons_per_atom": 8.1, "centre_eV": -3.24, "lower_mark_eV": -5.4, "upper_mark_eV": -1.2}, "Ge 4s": {"electrons_per_atom": 1.3, "centre_eV": -9.84, "lower_mark_eV": -11.4, "upper_mark_eV": -4.9}, "Ge 4p": {"electrons_per_atom": 3.1, "centre_eV": -3.96, "lower_mark_eV": -6.8, "upper_mark_eV": -1.2}}, "states_at_the_fermi_level_per_eV_per_atom": 0.33, "mean_states_per_eV_per_atom_in_ranges_from_the_fermi_level": {"−1.5 to 0 eV": 0.5, "−0.3 to 0 eV": 0.27, "0 to 0.3 eV": 0.34, "0 to 1.5 eV": 0.53}, "shares_at_the_fermi_level_percent": {"Y 4d": 28, "Ir 5d": 24, "Mn 3d": 20, "Ge 4p": 20, "Ge 4s": 2, "the rest": 6}, "states_at_the_fermi_level_per_eV_per_atom_of_its_element": {"Y 4d": 0.45, "Mn 3d": 0.33, "Ir 5d": 0.4, "Ge 4s": 0.014, "Ge 4p": 0.16}}, "ground_state": {"method": "r²SCAN", "program": "our DFT code", "energy_above_hull_meV_per_atom": 0, "magnetic_order": "antiferromagnetic"}, "notes_on_the_results": {"notes": ["Within 1.5 eV of the Fermi level the density of states, per eV and atom and averaged over about 0.1 eV, is highest (0.84) at +1.45 eV. Within 1.5 eV of the Fermi level it is lowest (0.23) at +0.40 eV.", "The remaining notes are on the crystal's structure and ground state.", "In its magnetic order, a distortion shifts atoms by up to 0.01 Å, which is averaged out in the structure that is given."]}, "run_times": {"this_property": ["Our DFT code, r²SCAN single point with density of states (10 atoms, 500 k-points, 2,601-point k-mesh for the density of states, spin-polarised): 2.2 min on 16 vCPUs (AMD EPYC)."]}}